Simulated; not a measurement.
{"material": "amorphous As₁₃Te₈₇", "family": "selector and phase-change alloys", "design": {"base": "Te", "second": "As", "second_percent": 13, "third": null, "third_percent": 0, "fourth": null, "fourth_percent": 0}, "nominal_atomic_percent": {"As": 13.0, "Te": 87.0}, "method": "One cell of this glass. A learned potential (a NEP) made a melt of about 100 atoms at 1400 K. The DFT code then cooled it on r²SCAN+rVV10's own forces, from 1200 to 300 K at 14 K/ps under 0.3 GPa, at Γ, with large-core PAW datasets, a cutoff of 300 eV, a smearing of 0.15 eV, steps of 12 fs and a loose convergence of the electrons. It then relaxed the atoms and the volume at 0 K, with its usual datasets. One cell's values scatter about the glass's. The load was chosen to bring six trial glasses near their measured densities when a learned potential cooled them. So fast a quench leaves more disorder than a real glass has, and the composition may really crystallise or unmix. The DFT code calculated the cells in r²SCAN+rVV10 at Γ, without spin. A cell counts as relaxed if no force is over 0.15 eV/Å. A learned potential proposes how the ions follow a strain or a field, and directions in which it slides are pinned. That can leave one cell's modulus a fifth too high. The moduli are Voigt's averages, an upper bound. Neighbours are counted within 0.4 Å of the sum of their covalent radii but not across four-membered rings, and their means are over the atoms. The mean bond length averages each kind of bond's median. The formation energy is from the elements' crystals, in the same build and at the same cutoff but on their own k-meshes, with no correction. The electrons' responses are plain r²SCAN's. ε∞ and the Born charges are by perturbation theory, on a shifted 2×2×2 mesh. The spectrum is the DFT code's, of independent electrons on a 2×2×2 mesh, with the empty bands raised by HSE06's shift. Tauc's line is fitted where α is 100,000 to 400,000 per cm. The index is at 1550 nm, from that spectrum alone. The index leaves out the defects' absorption, below the Tauc gap or under 0.25 eV in r²SCAN. From that cut up to the foot of the range of Tauc's fit, or to 0.2 eV above the cut if that is higher, ε₂ is capped by a curve of Tauc's form, (1 − cut/E)², which is scaled to meet the spectrum there, so that ε₂ falls to zero with no step. That shape is a choice. The cut, and the share of ε₂ that the cap keeps, are the whole glass's. A nearly gapless cell's index can be a fifth from the others'. In plain r²SCAN this cell's gap is 0.73 eV at Γ, but 0.57 eV on the spectrum's mesh, so a gap at Γ overstates its band gap.", "check_against_measurements": "None of these values has been checked against measurements.", "atoms_in_the_cell": {"As": 12, "Te": 85}, "density_g_per_cm3": 5.492, "youngs_modulus_gpa": null, "mean_coordination": 2.165, "mean_bond_length_angstrom": 2.751, "formation_energy_ev_per_atom": 0.119, "static_dielectric_constant": 24.27, "refractive_index": 4.244, "tauc_gap_ev": 0.821, "bulk_modulus_gpa": null, "shear_modulus_gpa": null, "electronic_dielectric_constant": 15.924, "hse06_gap_between_levels_at_gamma_ev": 1.039, "failures": [], "structure_relaxed_by_dft": {"cubic_cell_side_angstrom": 15.257, "positions_angstrom": {"As": [[3.725, 11.856, 14.191], [8.789, 12.991, 6.413], [11.681, 4.304, 4.004], [10.168, 10.434, 4.243], [4.259, 3.322, 7.763], [10.794, 3.132, 7.523], [3.701, 11.049, 9.746], [7.36, 10.854, 9.113], [10.796, 14.652, 3.745], [9.802, 10.823, 8.615], [12.285, 8.152, 0.459], [0.075, 10.738, 11.986]], "Te": [[12.639, 6.331, 5.446], [2.452, 9.663, 11.632], [7.052, 14.043, 14.524], [7.516, 2.018, 9.933], [3.801, 1.829, 1.549], [5.962, 9.054, 6.502], [12.131, 4.954, 8.927], [1.6, 12.209, 8.559], [5.401, 4.667, 9.711], [14.153, 12.076, 0.279], [15.241, 0.942, 3.675], [0.763, 7.999, 14.522], [2.052, 2.74, 3.637], [0.94, 2.658, 14.744], [14.535, 14.252, 13.792], [3.155, 3.213, 13.104], [3.981, 14.259, 4.462], [13.582, 9.853, 3.366], [7.538, 3.259, 0.727], [10.072, 2.342, 1.417], [9.357, 5.016, 6.313], [2.454, 8.407, 3.952], [10.795, 10.318, 0.865], [8.127, 7.072, 9.332], [7.722, 4.096, 13.379], [5.529, 1.094, 13.914], [0.317, 13.09, 4.848], [6.419, 7.446, 11.514], [14.878, 7.067, 10.177], [10.226, 9.197, 6.565], [6.918, 7.017, 2.43], [11.338, 2.849, 12.775], [12.512, 2.371, 5.671], [0.529, 13.207, 11.168], [2.683, 1.451, 10.992], [1.013, 4.136, 10.222], [9.697, 14.048, 11.296], [6.621, 13.028, 7.82], [10.407, 4.932, 11.029], [14.451, 7.216, 3.543], [13.678, 4.394, 2.233], [8.197, 6.899, 13.637], [1.335, 12.432, 1.748], [8.888, 0.144, 5.444], [2.724, 10.224, 0.781], [13.838, 2.218, 11.877], [13.6, 1.348, 9.216], [5.497, 10.196, 13.048], [2.977, 6.046, 9.978], [7.64, 12.002, 11.48], [7.952, 10.208, 14.559], [7.458, 3.543, 4.894], [12.709, 8.605, 13.184], [7.892, 11.745, 4.255], [3.237, 6.198, 2.412], [12.388, 13.313, 10.921], [13.938, 9.754, 9.944], [14.237, 6.153, 13.24], [10.514, 0.033, 15.249], [11.827, 12.47, 4.79], [10.55, 6.162, 0.43], [0.216, 7.606, 7.355], [1.529, 15.223, 0.016], [13.584, 1.72, 1.569], [4.443, 14.69, 11.954], [11.562, 11.566, 13.712], [1.582, 5.47, 6.246], [0.078, 3.446, 7.586], [5.176, 12.876, 0.86], [12.287, 12.833, 8.069], [6.576, 9.671, 1.686], [3.361, 14.522, 8.547], [10.209, 8.7, 10.128], [5.082, 4.688, 5.624], [3.242, 6.865, 14.98], [5.831, 1.224, 7.851], [15.251, 10.467, 5.57], [9.272, 13.588, 1.873], [5.742, 0.7, 3.24], [9.875, 0.831, 9.252], [3.893, 8.836, 8.267], [14.514, 14.387, 7.321], [9.611, 6.905, 2.937], [2.629, 0.724, 6.205], [4.532, 10.184, 4.404]]}}, "notes_on_the_results": {"why_null": "Values of youngs_modulus_gpa, bulk_modulus_gpa and shear_modulus_gpa that aren't known to be sound are left out."}, "run_times": ["melt and quench on a learned NEP in LAMMPS, and an anneal on PET-MAD-S 1.6, of which only 4 hot melts are used here, 6 runs (97 to 104 atoms): 814 to 1,129 s each on 4 vCPUs (Intel Xeon).", "r²SCAN+rVV10 dynamics in the DFT code, for one of a quench's four stages, 16 runs (97 to 104 atoms): 1,786 to 5,974 s each on 16 vCPUs (AMD EPYC, Intel Xeon).", "r²SCAN+rVV10 relaxation, 4 runs (97 to 104 atoms): 235 to 538 s each on 8 vCPUs (AMD EPYC, Intel Xeon).", "r²SCAN+rVV10 elastic constants in the DFT code, with the ions' moves proposed by the learned potential PET-MAD-S 1.6, 4 runs (97 to 104 atoms): 260 to 728 s each on 16 vCPUs (Intel Xeon).", "r²SCAN optical spectrum and HSE06 levels in the DFT code, 4 runs (97 to 104 atoms): 126 to 533 s each on 16 vCPUs (AMD EPYC, Intel Xeon).", "r²SCAN response to a field in the DFT code, with no result as it ran out of memory: 107 s on 16 vCPUs (AMD EPYC).", "r²SCAN response to a field in the DFT code (104 atoms): 835 s on 32 vCPUs (Intel Xeon).", "r²SCAN+rVV10 force constants in the DFT code, along moves proposed by the learned potential PET-MAD-S 1.6, 2 runs (97 to 104 atoms): 173 to 189 s each on 16 vCPUs (AMD EPYC).", "r²SCAN response to a field in the DFT code (97 atoms): 492 s on 16 vCPUs (AMD EPYC)."]}